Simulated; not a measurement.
{"formula": "ReSbOF10", "space_group": "Cmmm", "property": "electric field gradients and quadrupole couplings", "method": {"name": "r²SCAN+rVV10", "program": "dft", "known_error": "In our tests on 74 crystals, 83 quadrupole couplings of various elements lay typically 10% from the measured ones, and within 25% four times in five, though small ones can be far off."}, "notes": ["The gradients are for atoms at rest. Vzz is the tensor's principal value of largest size. A coupling is the size of eQVzz/h, for the isotope's tabulated quadrupole moment Q (Stone, IAEA, INDC(NDS)-0833, 2021). A site's number counts its element's sites in the structure's order. The gradients are calculated with harder PAW data than usual, which can change the gradients at elements other than Re by about a tenth.", "Spin–orbit coupling is left out, which can move the gradients at and beside Re and Sb. In our tests it moved some heavy elements' by next to nothing, and Bi's in Bi₂Se₃ by over half.", "The remaining notes are on the crystal's structure and ground state.", "In a crystal of molecules, the gap in r²SCAN+rVV10 was typically 35 to 45% narrower than by G₀W₀ in our tests."], "structure": {"cell": {"a": 10.438, "b": 11.473, "c": 6.472}, "sites": [["Re", "4g", 0.2005, 0, 0], ["Sb", "4j", 0, 0.3205, 0.5], ["O", "4g", 0.3587, 0, 0], ["F", "2a", 0, 0, 0], ["F", "2c", 0.5, 0, 0.5], ["F", "4j", 0, 0.1578, 0.5], ["F", "8o", 0.1734, 0, 0.2769], ["F", "8p", 0.171, 0.1557, 0], ["F", "16r", 0.1268, 0.3333, 0.2962]], "relaxed_in": "r²SCAN+rVV10", "starting_structure": "a measured one from the Crystallography Open Database"}, "values": {"sites": {"Re": {"Vzz_1e21_V_per_m2": 8.65, "asymmetry": 0.02, "Vzz_axis": "along a (towards a neighbouring O)", "isotope": "187Re", "quadrupole_coupling_size_MHz": 406, "highest_NQR_line_MHz": 122}, "Sb": {"Vzz_1e21_V_per_m2": 14.1, "asymmetry": 0.02, "isotope": "121Sb", "quadrupole_coupling_size_MHz": 185, "highest_NQR_line_MHz": 55.5}, "O": {"Vzz_1e21_V_per_m2": -5.28, "asymmetry": 0.01, "isotope": "17O", "quadrupole_coupling_size_MHz": 3.27, "highest_NQR_line_MHz": 0.98}, "F1": {"Vzz_1e21_V_per_m2": 13.6, "asymmetry": 0.03}, "F2": {"Vzz_1e21_V_per_m2": 18.4, "asymmetry": 0.01}, "F3": {"Vzz_1e21_V_per_m2": 15.8, "asymmetry": 0.04}, "F4": {"Vzz_1e21_V_per_m2": 9.01, "asymmetry": 0.59}, "F5": {"Vzz_1e21_V_per_m2": 9.18, "asymmetry": 0.57}, "F6": {"Vzz_1e21_V_per_m2": 16.5, "asymmetry": 0.07}}}, "ground_state": {"method": "r²SCAN+rVV10", "program": "dft", "energy_above_hull_meV_per_atom": 0, "magnetic_order": "none"}, "notes_on_the_results": {"notes": ["By Löwdin's projections, Re's d orbitals hold 4.20 electrons, and dxy + dx²−y² − (dxz + dyz)/2 − dz² is −0.25, with z along the axis of Vzz. These counts move charge from anions to cations, so they compare only between sites with like neighbours, and to about 0.03 electron. A positive imbalance makes Vzz more positive, but uneven p orbitals, which aren't counted, often outweigh it.", "The remaining notes are on the crystal's structure and ground state.", "Its volume ends 5% smaller than in the measured structure from which it began. The calculation leaves out thermal and zero-point expansion.", "The crystal's relaxation began in space group P2 with 26 atoms in the primitive cell, and ended within 0.03 Å of the higher symmetry of space group Cmmm."]}, "run_times": {"this_property": ["r²SCAN+rVV10 single point with electric field gradients (26 atoms, 96 k-points, 800 eV cutoff): 70 s on 16 vCPUs (AMD EPYC).", "r²SCAN+rVV10 single point (26 atoms, 96 k-points): 29 s on 16 vCPUs (AMD EPYC).", "Together these used 26 vCPU-minutes."]}}